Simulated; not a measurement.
{"formula": "MgZr2N3", "space_group": "Pnma", "property": "band gap", "method": {"name": "HSE06, without phonons or spin–orbit coupling", "program": "dft", "known_error": "In our tests HSE06 closed several narrow gaps, of up to 0.3 eV, and an optical one of 0.75 eV. A zero can also be false where the real crystal has a lower symmetry."}, "notes": ["The calculation keeps the crystal's symmetry, so it could miss a gap that needs orbitals or charges to order, or atoms to pair."], "structure": {"cell": {"a": 6.401, "b": 4.525, "c": 9.586}, "sites": [["Mg", "4c", 0.1206, 0.25, 0.0811], ["Zr", "4c", 0.1231, 0.25, 0.7537], ["Zr", "4c", 0.1283, 0.25, 0.4166], ["N", "4c", 0.3706, 0.25, 0.5862], ["N", "4c", 0.3735, 0.25, 0.9175], ["N", "4c", 0.3781, 0.25, 0.2503]], "relaxed_in": "r²SCAN", "starting_structure": "a calculated one from the Alexandria database"}, "values": {"band_gap_eV": 0.0}, "ground_state": {"method": "r²SCAN", "program": "dft", "energy_above_hull_meV_per_atom": 5, "band_gap_eV": 0.0, "magnetic_order": "none"}, "run_times": {"this_property": ["HSE06 single point with band energies (24 atoms, 64 k-points, bands at 2 k-points): 3.2 min on 16 vCPUs (AMD EPYC)."]}}